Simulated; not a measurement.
{"formula": "YFe4Ge2", "space_group": "P4_2/mnm", "property": "plasma frequency and Fermi velocity", "method": {"name": "r²SCAN", "program": "The DFT code and BoltzTraP2 26.3.1", "known_error": "In our tests on 28 metals, its plasma frequencies missed the measured ones by 13% in the median and were mostly too high, most of all in the magnets Fe and FeSn, at 1.7 and 2.6 times the measured."}, "notes": ["BoltzTraP2 interpolated the bands from 1620 irreducible k-points. The sums over the Fermi surface are at 300 K, without spin–orbit coupling. The plasma frequency is Drude's, unscreened. All electrons are taken to have one mean free path λ, which isn't calculated. Correlations that make electrons heavier are left out.", "These are the figures of the magnetic order that is given, and can change much with that order.", "The remaining notes are on the crystal's structure and ground state.", "r²SCAN puts the magnetic metals Cr, Fe and Co too low in energy beside many of their compounds, so one that has been made can seem unstable, most of all where that element is among its competing phases.", "r²SCAN can give a metal moments that are too large, or that the real one lacks, and can choose the wrong order."], "caution": "The crystal's structure or ground state is in some doubt; see the notes after the results.", "structure": {"cell": {"a": 7.727, "c": 3.562}, "sites": [["Y", "2a", 0, 0, 0], ["Fe", "8i", 0.1515, 0.5774, 0], ["Ge", "4f", 0.2825, 0.2825, 0]], "relaxed_in": "r²SCAN", "starting_structure": "a calculated one from the Materials Cloud three-dimensional crystals database, as copied in the data set Massive Atomic Diversity"}, "values": {"plasma_frequency_eV": 3.41, "rms_fermi_velocity_1e5_m_per_s": 3.66, "resistivity_times_mean_free_path_1e-16_ohm_m2": 18.3, "lowest_plasma_frequency_eV": 3.11, "highest_plasma_frequency_eV": 3.94, "resistivity_times_mean_free_path_along_best_axis_1e-16_ohm_m2": 15.0, "resistivity_times_mean_free_path_along_worst_axis_1e-16_ohm_m2": 20.5, "spin_polarisation_of_current_percent": 47}, "ground_state": {"method": "r²SCAN", "program": "dft", "energy_above_hull_meV_per_atom": 69, "magnetic_order": "ferromagnetic"}, "notes_on_the_results": {"notes": ["The plasma frequency is 3.11 eV in the ab plane and 3.94 along c, with a root mean square of 3.41.", "The resistivity times λ is 20.5 × 10⁻¹⁶ Ω m² in the ab plane and 15.0 along c, with a harmonic mean of 18.3.", "The mean plasma frequency is 2.92 eV for the majority spin and 1.76 eV for the minority spin, which add in squares. In these sums the two spins have 0.18 and 0.33 states per eV and atom, with root-mean-square velocities of 5.27 and 2.35 × 10⁵ m/s. With one relaxation time, the current's spin polarisation is 47%, in favour of the majority spin.", "The remaining notes are on the crystal's structure and ground state.", "Another structure of this formula, one from the Materials Project in space group Pnnm, lies 26 meV per atom below the crystal."]}, "run_times": {"this_property": ["r²SCAN single point with band energies, 14 runs (14 atoms, 400 k-points, spin-polarised): from 23 s (bands at 48 k-points) to 55 s (bands at 324 k-points) on 16 vCPUs (AMD EPYC), summing to 9.6 min.", "BoltzTraP2, band interpolation and Boltzmann transport, 5 runs (14 atoms): from 7 s (16 bands, 110 irreducible k-points) to 33 s (17 bands, 1,620 irreducible k-points) on 4 vCPUs (AMD EPYC), summing to 69 s.", "Together these used 2.6 vCPU-hours."]}}